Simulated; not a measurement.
{"formula": "NpBr3", "space_group": "Cmcm", "property": "Bader charges", "method": {"name": "r²SCAN+rVV10, with Bader's analysis of the density", "program": "our DFT code", "known_error": "In our tests on over 100 crystals, our DFT code's and VASP's mean charges of an element differed by 0.01 e in the median, and by about 0.3 e at most, in perchlorates, where our DFT code's match a calculation with all the electrons."}, "notes": ["A Bader charge is not an oxidation state: in a salt it's usually smaller, and in an alloy it also counts how the atoms share the space.", "Our own script averages the atoms' charges, and gives any maximum of the density on a bond between two like atoms of a non-metal or metalloid to those atoms.", "The values leave out spin–orbit coupling.", "The remaining notes are on the crystal's structure and ground state.", "A partly filled 5f shell has several states in r²SCAN, and a calculation can end in one that is up to 0.1 eV per atom above the lowest, with another gap and another ranking of the magnetic orders.", "The ground state's moments on neptunium are the spins alone, without the orbital moments that spin–orbit coupling brings. The real moments on neptunium, and their order, may be quite different, or they may vanish.", "r²SCAN puts the filled 5f levels of neptunium too high and the empty ones too low, so the real gap may be much wider than r²SCAN's, as it was by 1.5 to 2 eV in our tests of three dioxides.", "With spin–orbit coupling a gap in r²SCAN+rVV10 is usually too narrow, so it needn't be nearer the real one than the gap without.", "r²SCAN+rVV10 can choose the wrong magnetic order, or give one to a crystal that really has none."], "caution": "The crystal's structure or ground state is in some doubt; see the notes after the results.", "values": {"mean_charges_e": {"Np": 1.97, "Br": -0.66}, "mean_basin_volumes_Å3": {"Np": 21.1, "Br": 32.7}}, "structure": {"cell": {"a": 4.128, "b": 12.625, "c": 9.15}, "sites": [["Np", "4c", 0, 0.2415, 0.25], ["Br", "4c", 0, 0.5786, 0.25], ["Br", "8f", 0, 0.1449, 0.565]], "relaxed_in": "r²SCAN+rVV10", "starting_structure": "a calculated one from the Materials Project"}, "ground_state": {"method": "r²SCAN+rVV10", "program": "our DFT code", "energy_above_hull_meV_per_atom": 8, "magnetic_order": "antiferromagnetic"}, "notes_on_the_results": {"notes": ["The remaining notes are on the crystal's structure and ground state.", "The crystal lies 8 meV per atom above another structure of this formula, a measured one (COD 1536873) in space group P6_3/m.", "In its magnetic order, a distortion shifts atoms by up to 0.02 Å, which is averaged out in the structure that is given."]}, "run_times": {"this_property": ["Our DFT code, r²SCAN+rVV10 single point with Bader charges (16 atoms, 80 k-points, spin-polarised): 74 s on 16 vCPUs (AMD EPYC)."]}}